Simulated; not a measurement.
{"formula": "Tl3ZnCl5", "space_group": "I4/mcm", "property": "refractive index and optical absorption", "method": {"name": "r²SCAN+rVV10 by independent particles, moved to HSE06's gap, without excitons, local fields, phonons or spin–orbit coupling", "program": "dft", "known_error": "In our tests on 54 crystals with direct gaps over 1.2 eV, it missed the refractive index measured below the gap by 3% on average, while Abbe numbers were about a quarter too high, and absorption near the edge was often only half the measured."}, "notes": ["If p, d or f levels of Tl form a band edge, spin–orbit coupling mixes them, which can shrink the spread between polarisations.", "The onsets share the error of HSE06's gap. In our tests on ten halides of Tl or Pb, HSE06 without spin–orbit coupling missed the measured gap by 0.3 eV on average, either way.", "In our tests on five halides of Tl or Pb, HSE06's gap with the coupling was 0.4 to 1.0 eV narrower than the measured one.", "Coordinates of k are in the reciprocal axes of the conventional cell.", "The remaining notes are on the crystal's structure and ground state.", "Without spin–orbit coupling, the gap in r²SCAN+rVV10 of a halide of Tl or Pb is typically about 10% too narrow.", "With spin–orbit coupling a gap in r²SCAN+rVV10 is usually too narrow, so it needn't be nearer the real one than the gap without."], "caution": "Some of these results are doubtful; see the notes after them.", "values": {"refractive_index_at_long_wavelengths": 2.05, "electronic_permittivity": 4.21, "refractive_index_at_589_nm": 2.12, "refractive_index_at_589_nm_by_polarisation": {"across c": 2.13, "along c": 2.09}, "birefringence_at_long_wavelengths": 0.038, "birefringence_at_589_nm": 0.046, "abbe_number": 21, "onset_of_direct_absorption_at_1_per_μm_eV": 4.12, "onset_above_band_gap_eV": 0.06, "onset_of_direct_absorption_at_10_per_μm_eV": 4.67, "direct_absorption_at_589_nm_per_μm": 0, "efficiency_of_an_ideal_solar_cell_0.5_μm_thick_by_direct_absorption_percent": 0.0}, "structure": {"cell": {"a": 8.251, "c": 14.375}, "sites": [["Tl", "4a", 0, 0, 0.25], ["Tl", "8h", 0.1561, 0.6561, 0], ["Zn", "4b", 0, 0.5, 0.25], ["Cl", "4c", 0, 0, 0], ["Cl", "16l", 0.1542, 0.6542, 0.3451]], "relaxed_in": "r²SCAN+rVV10", "starting_structure": "a calculated one from the Alexandria database"}, "ground_state": {"method": "r²SCAN+rVV10", "program": "dft", "energy_above_hull_meV_per_atom": 0, "magnetic_order": "none"}, "notes_on_the_results": {"notes": ["Every transition is moved up by 0.51 eV, which makes the least direct gap 4.06 eV, as in HSE06. That is also its band gap.", "The transition across r²SCAN+rVV10's least direct gap, at the zone-boundary point k = (0, 0, 1), is allowed: its Kane energy 2|p|²/m is 1.14 eV, as a mean over polarisations (1.7 across c and 0.00 along c). That is summed over the 2 transitions within about 0.03 eV of the lowest.", "Some polarisation reaches 1 per μm at 4.09 eV, and at 4.47 eV all of them do, a spread of 0.38 eV. By axis, it is first reached at 4.09 eV across c and 4.47 eV along c.", "Up to 11 eV, the mean ε₂, smoothed by 0.1 eV, has peaks of 4.9 at 5.4 eV and 7.3 at 6.9 eV.", "Spin–orbit coupling, which is left out, narrows the least direct gap by 0.26 eV, and may move the onsets by as much."]}, "run_times": {"this_property": ["HSE06 single point with band energies (18 atoms, 16 k-points, bands at 2 k-points): 12 s on 16 vCPUs (AMD EPYC).", "r²SCAN+rVV10 single point with independent-particle optics (18 atoms, 32 k-points, 174 bands, k·p interpolation between the k-points): 2.3 min on 4 vCPUs (Intel Xeon).", "r²SCAN+rVV10 single point with independent-particle optics (18 atoms, 32 k-points, 1 k-point for the optics, 44 empty bands): 68 s on 4 vCPUs (Intel Xeon).", "Together these used 17 vCPU-minutes."]}}